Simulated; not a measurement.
{"molecule": "GaMe", "what": "The cross section and rate for the ionisation of methylgallium by electrons, with its polarisability, in the gas", "formula": "CH3Ga", "ligands": {"Me": "methyl"}, "about": "Each species is calculated as one molecule in vacuum, in its lowest form found. Molecules are chosen to fill series, and some have never been made.", "series": ["The ions of MMe, in the gas", "The ions of GaX, in the gas", "The ions of GaHₙMe, in the gas", "The ions of GaMeₙ, in the gas", "The ions of GaMeFₙ, in the gas", "The ions of GaMeClₙ, in the gas", "The ions of GaMeBrₙ, in the gas", "The ions of GaMeIₙ, in the gas", "The ions of GaMe(NH2)ₙ, in the gas", "The ions of GaMe(NMe2)ₙ, in the gas", "The ions of GaMe(OH)ₙ, in the gas", "The ions of GaMe(OMe)ₙ, in the gas"], "method": {"structure": "The lowest form found of the neutral, a singlet, from starts that the learned potential OrbMol-v2 proposed. It was relaxed in ωB97X-D3(BJ), in PySCF.", "cross_section": "The binary-encounter-Bethe (BEB) model of Kim and Rudd (Phys. Rev. A 50, 3954), a formula with no fitted constant, on the binding and kinetic energies of Hartree–Fock orbitals from PySCF 2.15.1. Those are in def2-TZVP. The level with the largest share (99%) of the orbital that ωB97X-D3(BJ)'s ion lacks is moved to ωB97M-V's vertical ionisation energy, as is any that lies above that, and the others keep Hartree–Fock's energies, which are often too deep. The rates depend strongly on those levels, so they're rougher than the peak. It's the total over all the ions that a collision gives, but leaves out excitation followed by autoionisation. Orbitals of like energies are listed together. Atoms beyond Ne have that basis uncontracted, and SBKJC core potentials, after Huo and Kim (Chem. Phys. Lett. 319, 576). Ionisation from those cores is left out.", "on_G₀W₀'s_levels": "The same sum, on ωB97X-D3(BJ)'s orbitals in that basis, with their binding energies from PySCF's G₀W₀ (density-fitted, by analytic continuation), and with no level moved. Each estimates a band of the photoelectron spectrum, without spin–orbit coupling, though beyond about 20 eV a real band often breaks up into satellites. Levels that DFT puts deeper than 40 eV only keep DFT's energies, and are marked so. A level's make-up is Löwdin's, in the free atoms' orbitals.", "dipole_and_polarisability": "ωB97M-V without its VV10 term, in PySCF, with all electrons in x2c-TZVPPall and diffuse functions. The polarisability is the electronic part alone, from the dipole in small static fields."}, "checks_against_measurements": ["On 13 measured peak cross sections of main-group molecules (etchants, CO2 and halides of Si, Ga, Ge and Sn), BEB on Hartree–Fock's levels is off by a mean of 1.54 Å² (20.6%), and it misses the limits that were set beforehand (20% in values, 50% in their differences, and 85% of those with the right sign). Its mean signed error is -9.8%, and its largest is 3.71 Å². Its differences between related molecules are 38% off, and 10 of the 11 that are clearly not zero have the right sign. On those 13, BEB on G₀W₀'s levels is off by 22.7%, and misses the limits too. On 7 more (alcohols, oxides of nitrogen and C2H2), which are too few to judge, the two are off by 12.5% and 20.6%, or 16.1% and 19.5% with a rough value for SiMe4.", "The rates, and the cross sections away from the peak, aren't checked.", "On 240 measured photoelectron bands up to 20 eV, of 50 small closed-shell molecules with no metal (matched in order), G₀W₀ is off by a mean of 0.24 eV (1.6%) and at most 1.0 eV, which passes the limit of 3% that was set beforehand. On 58 measured first bands of closed shells, many with heavy atoms, G₀W₀ is off by a mean of 0.15 eV (1.3%) and at most 0.5 eV, which passes the limit of 3% that was set beforehand. Radicals' aren't checked.", "On 16 measured polarisabilities (of hydrides, halides, three metallocenes and OsO4), ωB97M-V is off by a mean of 0.31 Å³ (3.6%), which passes the limit of 6% that was set beforehand, as do its trends. It had no case like this one, so this counts as unchecked."], "vertical_ionisation_energy_eV": {"ωB97M-V": 7.93, "PBE0-D3(BJ)": 7.83, "r²SCAN-D4": 7.84, "B2GP-PLYP-D3(BJ)": 7.88, "CCSD(T)": 8.0}, "Hartree–Fock_orbitals_[binding_eV,kinetic_eV,electrons]": [[7.7, 23.8, 2, "moved to the ionisation energy"], [13.3, 23.5, 2], [14.5, 25.4, 4], [24.7, 36.2, 2], [31.3, 351.8, 10], [122.5, 166.7, 6], [178.6, 88.7, 2], [304.4, 435.9, 2]], "BEB_cross_section_Å²": {"8 eV": 0.0184, "10 eV": 0.581, "12 eV": 1.09, "15 eV": 1.88, "20 eV": 3.47, "30 eV": 5.31, "50 eV": 6.62, "70 eV": 6.76, "100 eV": 6.42, "200 eV": 5.05, "500 eV": 3.08, "1000 eV": 1.93}, "its_peak": {"eV": 65, "Å²": 6.77}, "BEB_rate_coefficient_for_Maxwellian_electrons_m³_per_s": {"kT = 2 eV": {"value": 5.8e-16, "with_the_methods'_highest_and_lowest_ionisation_energies": [5.6e-16, 6.2e-16]}, "kT = 3 eV": {"value": 3.1e-15, "with_the_methods'_highest_and_lowest_ionisation_energies": [3e-15, 3.3e-15]}, "kT = 5 eV": {"value": 1.5e-14, "with_the_methods'_highest_and_lowest_ionisation_energies": [1.4e-14, 1.5e-14]}, "kT = 10 eV": {"value": 5.9e-14, "with_the_methods'_highest_and_lowest_ionisation_energies": [5.8e-14, 6e-14]}}, "on_G₀W₀'s_levels": {"G₀W₀_levels_[binding_eV,kinetic_eV,electrons,make-up]": [[7.9, 27.7, 2, "31% Ga 4s, 30% Ga 4p"], [12.9, 23.7, 2, "55% Ga 4s, 40% C 2p"], [13.7, 26.3, 4, "58% C 2p, 38% H 1s"], [21.7, 45.3, 2, "48% C 2s, 38% H 1s"], [25.9, 352.0, 10, "99% Ga 3d"], [104.6, 165.7, 6, "100% Ga 3p", "DFT's"], [155.5, 87.9, 2, "100% Ga 3s", "DFT's"], [278.4, 435.5, 2, "99% C 1s", "DFT's"]], "BEB_cross_section_Å²": {"8 eV": 0.0222, "10 eV": 0.54, "12 eV": 1.01, "15 eV": 1.93, "20 eV": 3.56, "30 eV": 5.56, "50 eV": 6.99, "70 eV": 7.16, "100 eV": 6.84, "200 eV": 5.44, "500 eV": 3.35, "1000 eV": 2.12}, "its_peak": {"eV": 66, "Å²": 7.17}, "BEB_rate_coefficient_for_Maxwellian_electrons_m³_per_s": {"kT = 2 eV": 5.6e-16, "kT = 3 eV": 3.1e-15, "kT = 5 eV": 1.5e-14, "kT = 10 eV": 6.1e-14}, "agreement": "Its first level, at 7.91 eV, is within 1% of ωB97M-V's vertical ionisation energy. Its peak is 6% above that on Hartree–Fock's levels, and its rate at kT = 3 eV is 2% below theirs."}, "in_ωB97M-V": {"dipole_moment_D": 0.27, "mean_polarisability_Å³": 8.1}, "atoms_in_ωB97X-D3(BJ)_Å": "Ga 0.000 0.000 0.000; C 1.150 -0.865 -1.428; H 0.826 -0.570 -2.433; H 2.203 -0.575 -1.320; H 1.100 -1.959 -1.370", "run_times": ["ωB97X-D3(BJ) relaxations of a neutral species, with its vibrations, and its single points in four functionals and with spin–orbit coupling, and its ions at that structure, its Hartree–Fock orbitals and its dipole in small fields, in PySCF (5 atoms): 78 s on 4 vCPUs (AMD EPYC).", "ωB97X-D3(BJ) single points of a neutral and its cation, with the neutral's Hartree–Fock orbitals and G0W0 levels, in PySCF (5 atoms): 25 s on 4 vCPUs (AMD EPYC)."]}